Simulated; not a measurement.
{"formula": "SrPd4Sn6", "space_group": "I-42m", "property": "Mössbauer parameters", "of": {"nucleus": "119Sn"}, "method": {"name": "r²SCAN", "program": "dft", "known_error": "In our tests its isomer shifts missed 27 measured ones by 0.12 mm/s on average, and its splittings were typically a quarter off, and too large for tin(II)."}, "notes": ["The parameters are for atoms at rest. Velocities are for the γ ray of 23.87 keV. The splitting has the sign of eQVzz, for the excited level's tabulated quadrupole moment Q of −132 mb (Stone, IAEA, INDC(NDS)-0833, 2021). A site's number counts its element's sites in the structure's order.", "The isomer shift is against CaSnO₃ or SnO₂, from the density at the nucleus by a straight line that is fitted to the measured shifts of 27 sites. How well it ranks similar crystals hasn't been tested.", "Spin–orbit coupling is left out, which can move the gradients at and beside Sn. In our tests it moved some heavy elements' by next to nothing, and Bi's in Bi₂Se₃ by over half."], "values": {"sites": {"Sn1": {"isomer_shift_mm_per_s": 1.95, "quadrupole_splitting_mm_per_s": 0.83, "Vzz_1e21_V_per_m2": -9.42, "asymmetry": 0.65, "Vzz_axis": "at right angles to c"}, "Sn2": {"isomer_shift_mm_per_s": 2.22, "quadrupole_splitting_mm_per_s": 1.46, "Vzz_1e21_V_per_m2": -17.3, "asymmetry": 0.34, "Vzz_axis": "towards a neighbouring Pd"}}, "mean_isomer_shift_mm_per_s": 2.13}, "structure": {"cell": {"a": 7.076, "c": 10.058}, "sites": [["Sr", "2a", 0, 0, 0], ["Pd", "8i", 0.1679, 0.1679, 0.4068], ["Sn", "4c", 0, 0.5, 0], ["Sn", "8i", 0.1929, 0.1929, 0.6881]], "relaxed_in": "r²SCAN", "starting_structure": "a calculated one from the Open Quantum Materials Database"}, "ground_state": {"method": "r²SCAN", "program": "dft", "energy_above_hull_meV_per_atom": 80, "magnetic_order": "none"}, "notes_on_the_results": {"notes": ["By Löwdin's projections, Sn1's valence shell holds 1.40 s and 2.74 p electrons, of which the p orbital along the axis of Vzz holds 1.01 electrons, and the two across it 0.86 each on average; Sn2's valence shell holds 1.49 s and 2.53 p electrons, of which the p orbital along the axis of Vzz holds 0.97 electrons, and the two across it 0.78 each on average. These counts move charge from anions to cations, so they compare only between sites with like neighbours, and to about 0.03 electron. In our tests an imbalance of under 0.2 electron followed the gradient poorly. In a few test crystals an s electron was worth about +3.6 mm/s of shift, and a p electron −0.4."]}, "run_times": {"this_property": ["r²SCAN single point with electric field gradients (11 atoms, 9×9×9 k-mesh): 15 s on 16 vCPUs (AMD EPYC).", "r²SCAN single point with electric field gradients (11 atoms, 7×7×7 k-mesh): 28 s on 4 vCPUs (AMD EPYC).", "r²SCAN single point (11 atoms, 7×7×7 k-mesh): 45 s on 4 vCPUs (AMD EPYC).", "Together these used 8.9 vCPU-minutes."]}}